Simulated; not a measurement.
{"formula": "SrPd2In2", "space_group": "I4/mmm", "property": "Bader charges", "method": {"name": "r²SCAN, with Bader's analysis of the density", "program": "our DFT code", "known_error": "In our tests on over 100 crystals, our DFT code's and VASP's mean charges of an element differed by 0.01 e in the median, and by about 0.3 e at most, in perchlorates, where our DFT code's match a calculation with all the electrons."}, "notes": ["Sites are numbered by element in the order of the structure's list, and are given only where an element's atoms differ by 0.05 e or more.", "A Bader charge is not an oxidation state: in a salt it's usually smaller, and in an alloy it also counts how the atoms share the space.", "Our own script averages the atoms' charges, and gives any maximum of the density on a bond between two like atoms of a non-metal or metalloid to those atoms.", "Electrons between the atoms, as in an electride, count as an atom's unless the density has a maximum there."], "caution": "The crystal's structure or ground state is in some doubt; see the notes after the results.", "values": {"mean_charges_e": {"Sr": 1.43, "Pd": -0.89, "In": 0.18}, "charges_of_unlike_sites_e": {"Pd1": -0.83, "Pd2": -0.96, "In1": 0.12, "In2": 0.23}, "mean_basin_volumes_Å3": {"Sr": 20.1, "Pd": 25.0, "In": 23.8}}, "structure": {"cell": {"a": 4.692, "c": 21.404}, "sites": [["Sr", "4e", 0, 0, 0.1319], ["Pd", "4d", 0, 0.5, 0.25], ["Pd", "4e", 0, 0, 0.4332], ["In", "4c", 0, 0.5, 0], ["In", "4e", 0, 0, 0.3097]], "relaxed_in": "r²SCAN", "starting_structure": "a calculated one from the Alexandria database"}, "ground_state": {"method": "r²SCAN", "program": "our DFT code", "energy_above_hull_meV_per_atom": 37, "magnetic_order": "none"}, "notes_on_the_results": {"notes": ["The remaining notes are on the crystal's structure and ground state.", "Another structure of this formula, one from Alexandria in space group P4/nmm, lies 13 meV per atom below the crystal."]}, "run_times": {"this_property": ["Our DFT code, r²SCAN single point with Bader charges (10 atoms, 512 k-points): 53 s on 4 vCPUs (Intel Xeon)."]}}